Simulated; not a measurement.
{"formula": "BaTaN2", "space_group": "Cmce", "property": "effective masses", "method": {"name": "r²SCAN without spin–orbit coupling or phonons, as the bare bands' conductivity masses, averaged over each edge's carriers at 300 K", "program": "The DFT code and BoltzTraP2 26.3.1"}, "notes": ["A carrier's mass is the harmonic mean over directions.", "The distance to the next band is the least at one k-point, among the states within 0.1 eV of the edge.", "Coordinates of k are in the reciprocal axes of the conventional cell."], "caution": "Some of these results are doubtful; see the notes after them.", "structure": {"cell": {"a": 5.975, "b": 12.8, "c": 7.865}, "sites": [["Ba", "8f", 0, 0.1689, 0.0823], ["Ta", "8f", 0, 0.0636, 0.6512], ["N", "8e", 0.25, 0.3598, 0.25], ["N", "8f", 0, 0.0952, 0.405]], "relaxed_in": "r²SCAN", "starting_structure": "a calculated one from the Open Quantum Materials Database"}, "values": {"electron_mass_mₑ": 0.84, "electron_masses_by_direction_mₑ": {"along c": 0.49, "along a": 0.68, "along b": 14}, "electron_density_of_states_mass_mₑ": 1.7, "effective_density_of_conduction_states_at_300_K_per_cm3": 5.3e+19, "conduction_bottom_at": "zone-boundary point k = (0, 1, 0)", "distance_to_the_next_conduction_band_eV": 0.71, "hole_mass_mₑ": 0.59, "hole_masses_by_direction_mₑ": {"along c": 0.41, "along b": 0.53, "along a": 1.4}, "hole_density_of_states_mass_mₑ": 1.1, "effective_density_of_valence_states_at_300_K_per_cm3": 3e+19, "valence_top_at": "near k = (0, 0, 0.33)", "distance_to_the_next_valence_band_eV": 0.26}, "ground_state": {"method": "r²SCAN", "program": "dft", "energy_above_hull_meV_per_atom": 82, "magnetic_order": "none"}, "notes_on_the_results": {"notes": ["HSE06 puts the conduction bottom near k = (0.43, 0, 0.47), so the electrons' masses may differ from these.", "The gap of these bands, 0.14 eV, is well under HSE06's with spin–orbit coupling, 0.39, so their edges may be other states than the real ones, or have other shapes.", "The remaining notes are on the crystal's structure and ground state.", "In r²SCAN, a gap as narrow as this crystal's is often half the real one, or less."], "on_the_method": {"known_error": "These bands' gap is far from HSE06's, which our tests don't cover, and a light band's mass can then be off by a factor of two or more."}}, "run_times": {"this_property": ["r²SCAN single point with band energies, 6 runs (16 atoms, 80 k-points): from 7 s (bands at 45 k-points) to 32 s (bands at 222 k-points) on 16 vCPUs, summing to 1.8 min.", "r²SCAN single point with band energies (16 atoms, 80 k-points, bands at 1 k-point): 18 s on 4 vCPUs (Intel Xeon).", "BoltzTraP2, band interpolation and Boltzmann transport (16 atoms, 4 bands, 723 irreducible k-points): 22 s on 4 vCPUs (AMD EPYC).", "Together these used 31 vCPU-minutes."]}}